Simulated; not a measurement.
{"formula": "RbKMg2Sb2", "space_group": "P4mm", "property": "spin–orbit splittings at the band edges", "method": {"name": "r²SCAN with spin–orbit coupling", "program": "dft", "known_error": "In our tests on 11 semiconductors with no atom heavier than tellurium, r²SCAN's split-off energies were typically 5% under the measured ones (in Carrier and Wei, arXiv:cond-mat/0403409), while its gaps are usually too narrow, and its spin splittings have had only one test against measurement (Sakano et al., arXiv:1205.3005)."}, "notes": ["The bands, and so the gap, were made self-consistent with spin–orbit coupling, with no atom moved.", "The remaining notes are on the crystal's structure and ground state.", "The gap in r²SCAN+rVV10 is typically 20 to 30% too narrow, by our tests.", "With spin–orbit coupling a gap in r²SCAN+rVV10 is usually too narrow, so it needn't be nearer the real one than the gap without."], "values": {"r²SCAN_gap_without_the_coupling_eV": 1.62, "r²SCAN_gap_with_the_coupling_eV": 1.43, "valence_top_at": "Z", "conduction_bottom_at": "Γ", "valence_spin_splitting_meV": 0, "valence_spin_splitting_coefficient_α_eV_Å": "under 0.05", "conduction_spin_splitting_meV": 0, "conduction_spin_splitting_coefficient_α_eV_Å": "under 0.05"}, "structure": {"cell": {"a": 4.833, "c": 8.353}, "sites": [["Rb", "1a", 0, 0, 0], ["K", "1b", 0.5, 0.5, 0.2944], ["Mg", "2c", 0.5, 0, 0.6414], ["Sb", "1a", 0, 0, 0.4455], ["Sb", "1b", 0.5, 0.5, 0.8361]], "relaxed_in": "r²SCAN+rVV10", "starting_structure": "a calculated one from the Open Quantum Materials Database"}, "ground_state": {"method": "r²SCAN+rVV10", "program": "dft", "energy_above_hull_meV_per_atom": 3, "magnetic_order": "none"}, "notes_on_the_results": {"notes": ["Without the coupling, neither edge is a threefold level that lies clear of the other bands, so no split-off energy is given.", "Spins at the valence edge: the band's two branches lie within 1 meV of each other. Near Z they have no splitting that is linear in k, or one with a coefficient under 0.05 eV Å.", "Spins at the conduction edge: the band's two branches lie within 1 meV of each other. Near Γ they have no splitting that is linear in k, or one with a coefficient under 0.05 eV Å."]}, "run_times": {"this_property": ["r²SCAN single point, 2 runs (6 atoms): 6 s (75 k-points) and 7 s (192 k-points) on 4 vCPUs (AMD EPYC).", "r²SCAN single point with band energies, 2 runs (6 atoms, 75 k-points): 6 s (bands at 19 k-points) and 12 s (bands at 59 k-points) on 4 vCPUs (AMD EPYC).", "r²SCAN+SOC single point with band energies (6 atoms, 75 k-points, with a search for the band edges over many further k-points): 30 s on 16 vCPUs (Intel Xeon).", "Together these used 10 vCPU-minutes."]}}